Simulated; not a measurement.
{"formula": "HfCo2Ga3", "space_group": "P6/mmm", "property": "plasma frequency and Fermi velocity", "method": {"name": "r²SCAN", "program": "The DFT code and BoltzTraP2 26.3.1", "known_error": "In our tests on 28 metals, its plasma frequencies missed the measured ones by 13% in the median and were mostly too high, most of all in the magnets Fe and FeSn, at 1.7 and 2.6 times the measured."}, "notes": ["BoltzTraP2 interpolated the bands from 3932 irreducible k-points. The sums over the Fermi surface are at 300 K, without spin–orbit coupling. The plasma frequency is Drude's, unscreened. All electrons are taken to have one mean free path λ, which isn't calculated. Correlations that make electrons heavier are left out.", "These are the figures of the magnetic order that is given, and can change much with that order.", "The remaining notes are on the crystal's structure and ground state.", "r²SCAN puts the magnetic metals Cr, Fe and Co too low in energy beside many of their compounds, so one that has been made can seem unstable, most of all where that element is among its competing phases."], "caution": "The crystal's structure or ground state is in some doubt; see the notes after the results.", "values": {"plasma_frequency_eV": 2.39, "rms_fermi_velocity_1e5_m_per_s": 3.05, "resistivity_times_mean_free_path_1e-16_ohm_m2": 31.3, "lowest_plasma_frequency_eV": 1.67, "highest_plasma_frequency_eV": 3.39, "resistivity_times_mean_free_path_along_best_axis_1e-16_ohm_m2": 18.3, "resistivity_times_mean_free_path_along_worst_axis_1e-16_ohm_m2": 48.3}, "structure": {"cell": {"a": 4.992, "c": 3.915}, "sites": [["Hf", "1a", 0, 0, 0], ["Co", "2c", "1/3", "2/3", 0], ["Ga", "3g", 0.5, 0, 0.5]], "relaxed_in": "r²SCAN", "starting_structure": "a calculated one from the Alexandria database"}, "ground_state": {"method": "r²SCAN", "program": "dft", "energy_above_hull_meV_per_atom": 99, "magnetic_order": "antiferromagnetic", "kind_of_order_is_decided_in_this_method": false}, "notes_on_the_results": {"notes": ["The plasma frequency is 1.67 eV in the ab plane and 3.39 along c, with a root mean square of 2.39. On their own k-mesh, these sums have 0.33 states per eV and atom at the Fermi level.", "The resistivity times λ is 48.3 × 10⁻¹⁶ Ω m² in the ab plane and 18.3 along c, with a harmonic mean of 31.3.", "The remaining notes are on the crystal's structure and ground state.", "The magnetic order is undecided, since the lowest states are too close to rank with confidence. DFT often gives a metal weak moments that the real one lacks, so this one's may not be real."]}, "run_times": {"this_property": ["r²SCAN single point with band energies, 16 runs (12 atoms, 700 k-points, spin-polarised): from 29 s (bands at 320 k-points) to 3.3 min (bands at 656 k-points) on 16 vCPUs, summing to 23 min.", "BoltzTraP2, band interpolation and Boltzmann transport, 4 runs (12 atoms, 16 bands): from 6 s (89 irreducible k-points) to 17 s (1,408 irreducible k-points) on 4 vCPUs (AMD EPYC), summing to 38 s.", "BoltzTraP2, band interpolation and Boltzmann transport (12 atoms, 16 bands, 3,932 irreducible k-points): 52 s on 32 vCPUs (Intel Xeon).", "Together these used 6.6 vCPU-hours."]}}